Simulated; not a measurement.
{"formula": "SnO", "space_group": "P4/nmm", "property": "a dopant's or impurity's charge states, levels and formation energy", "of": {"defect": "B on Sn's site"}, "series": ["Guests on Sn's site in SnO (P4/nmm)", "B on Sn's site in different crystals"], "results": {"r²SCAN+rVV10": {"method": {"name": "r²SCAN+rVV10 supercell at one k-point, searched from several starting structures in PBEsol, corrected for its size, and set against HSE06's band edges, with the energies of the states that are stable or nearly so from a larger supercell of 100 atoms at four k-points", "program": "VASP 6.6.1 for the supercells and the alignment of the band edges, and our DFT code for the host's permittivities, gap in HSE06 and competing phases, with our own scripts for the search, the relaxations and the size correction", "known_error": "As it's run here, 23 levels of single acceptors were 0.20 eV from measured ones on average, or 48% of their mean depth, and mostly too deep. It gave no value for 1 more, which may be the harder ones. For impurities of all sorts it missed our pass mark in Ge, since it lacked over a fifth of the levels and it often mistook the change from one guest to another: 29 levels were 24% of the gap off on average, and mostly too high. The tests of the method as it's run here weren't blind: the calculation, and our rules for which values count, were refined after results on those cases had been seen, though nothing was fitted to them. With earlier builds and no larger supercell, a blind test missed our pass mark on 15 acceptors, whose depths were 0.20 eV from measured ones on average (75% of the mean depth), and mostly too large. Formation energies were checked only for 8 interstitial 3d metals in Si, and were 0.43 eV (16%) from measured ones on average, and mostly too low.", "formation_energies": "They are VASP's, all lowered by 0.02 eV, which is our DFT code's difference from it on single points at a charge of +1, each with its own elements. That is because VASP's PAW files here are lighter."}, "values": {"host_band_gap_in_HSE06_eV": 0.27, "stable_charges": [1, 0], "transition_levels": [{"charges": "+1/0", "rests_on": "a hydrogen-like model with r²SCAN's band mass", "above_valence_band_eV": 0.26, "below_conduction_band_eV": 0.01, "kind": "shallow donor"}], "formation_energy_with_fermi_level_at_valence_band_top_eV": {"+1": 1.69, "0": 1.95}, "formation_energy_with_fermi_level_in_mid_gap_eV": 1.82, "growth_for_these_energies": {"favours_the_defect": "most", "chemical_potentials_from_elements_at_0_K_eV": {"B": -2.13, "Sn": 0.0}, "in_equilibrium_with": ["the phases into which the crystal would decompose, in its place", "elemental Sn", "solid SnO₂ from the Materials Project", "solid SnB₄O₇ from the Materials Project"]}}, "bader_charges": {"method": "Bader's partition of r²SCAN+rVV10's density in our DFT code, on VASP's structures and spins, in units of e. They are usually much smaller than formal charges.", "by_the_cell's_charge": {"+1": {"guest": 2.39, "atom_that_it_replaces": 1.33, "nearest_neighbours": [{"element": "O", "count": 3, "mean_charge": -1.52, "in_the_perfect_crystal": -1.33}]}}}, "second_code": {"method": "Our DFT code repeated the stable states in r²SCAN+rVV10 as single points on VASP's structures and spins, with its own PAW files and its own energies of the elements. It then searched each for a lower electronic state, with the spin free and the atoms held. The structures, the band edges, any change in a larger supercell and any hydrogen-like estimate are taken from the first calculation, so those aren't checked.", "formation_energy_from_the_elements_in_mid_gap": {"VASP_eV": -0.29, "dft_eV": -0.31, "difference_as_percent": -5.9}, "search_by_charge": {"+1": "It found no state more than 0.05 eV lower."}}}, "HSE06": {"method": {"name": "HSE06 supercell at one k-point, with the atoms relaxed from where r²SCAN+rVV10 left them after a search in PBEsol, and corrected for its size, with r²SCAN+rVV10's changes of energy in a larger supercell of 100 atoms at four k-points", "program": "Our DFT code, after the semilocal runs in VASP 6.6.1, with our own scripts for the search, the relaxations and the size correction", "known_error": "As it's run here, 22 levels of single acceptors were 0.12 eV from measured ones on average, or 29% of their mean depth. It gave no value for 2 more, which may be the harder ones. For impurities of all sorts it missed our pass mark in Ge, since it lacked over a fifth of the levels and it often mistook the change from one guest to another: 30 levels were 24% of the gap off on average, and mostly too high. The tests of the method as it's run here weren't blind: the calculation, and our rules for which values count, were refined after results on those cases had been seen, though nothing was fitted to them."}, "values": {"host_band_gap_eV": 0.33, "stable_charges": [1, 0], "transition_levels": [{"charges": "+1/0", "rests_on": "a hydrogen-like model with r²SCAN's band mass", "above_valence_band_eV": 0.32, "below_conduction_band_eV": 0.01, "kind": "shallow donor"}]}}, "DD-RSH-CAM": {"method": {"name": "DD-RSH-CAM supercell at one k-point, with the atoms relaxed from where r²SCAN+rVV10 left them after a search in PBEsol, and corrected for its size, with r²SCAN+rVV10's changes of energy in a larger supercell of 100 atoms at four k-points", "program": "Our DFT code, after the semilocal runs in VASP 6.6.1, with our own scripts for the search, the relaxations and the size correction", "known_error": "As it's run here, 20 levels of single acceptors were 0.53 eV from measured ones on average, or 122% of their mean depth, and mostly too deep. We count that as a miss. It gave no value for 4 more, which may be the harder ones. For impurities of all sorts it missed our pass mark in Ge, since it lacked over a fifth of the levels and it often mistook the change from one guest to another: 30 levels were 23% of the gap off on average, and mostly too high. The tests of the method as it's run here weren't blind: the calculation, and our rules for which values count, were refined after results on those cases had been seen, though nothing was fitted to them."}, "values": {"host_band_gap_eV": 0.56, "stable_charges": [1, 0], "transition_levels": [{"charges": "+1/0", "rests_on": "a hydrogen-like model with r²SCAN's band mass", "above_valence_band_eV": 0.55, "below_conduction_band_eV": 0.01, "kind": "shallow donor"}]}}}, "agreement": "The functionals r²SCAN+rVV10, HSE06 and DD-RSH-CAM agree that this defect can turn positive (a donor level), and that it is stable at a charge of +1 and 0. A level counts here however deep it is, and needn't dope the crystal. The one level that can be compared is (+1/0): r²SCAN+rVV10, HSE06 and DD-RSH-CAM make it shallow by the same hydrogen-like model, and differ by 2% of the gap. These results aren't independent: the hybrids start from r²SCAN+rVV10's structures and spins, or from each other's, and try no other charge, and r²SCAN+rVV10 takes HSE06's band edges.", "formation_energy_from_the_elements_in_mid_gap": {"about": "The guest comes from its element at 0 K, and any atom that it replaces returns to its own, so no compound limits their chemical potentials. The Fermi level is in the middle of HSE06's gap, and each method has its own lowest charge there. The elements have r²SCAN's structures and magnetic orders in each method, but for weak moments and moves worth under 0.05 eV, and any change that r²SCAN found in a larger supercell is added in each. Unless it's noted otherwise, the r²SCAN and rev-vdW-DF2 values are VASP's, shifted by our DFT code's difference from it on single points in r²SCAN. The HSE06 value comes from the same code and supercells as its levels, with no dispersion forces. The rev-vdW-DF2 value comes from single points in VASP on r²SCAN's structures and spins, at each charge within 0.5 eV of the lowest in r²SCAN. HSE06's and rev-vdW-DF2's formation energies haven't been checked against measurements.", "r²SCAN+rVV10": {"program": "VASP, shifted towards our DFT code", "charge": 1, "energy_eV": -0.31}, "HSE06": {"program": "our DFT code", "charge": 1, "energy_eV": -0.88, "by_charge_with_fermi_level_at_valence_band_top_eV": {"+1": -1.05}}, "rev-vdW-DF2": {"program": "VASP, shifted towards our DFT code", "charge": 1, "energy_eV": -0.3}, "agreement": {"on_the_sign": "they agree", "spread_eV": 0.58, "spread_as_percent_of_the_mean_size": 117}}, "explaining_quantities": {"about": "These are for the first supercell, and the charges that came out stable, except those whose energy is only an estimate. Each functional relaxes from the last one's structure, and stops once it's predicted to gain under 8 meV more (16 in r²SCAN, after its first step), so distances may be a few hundredths of an Å off its own minimum, or still the last one's. One k-point can split bonds that should be equal, by as much as 6% for a soft centre in a narrow gap, and so a splitting of that size doesn't show a real distortion. A guest's move off its site may be false too. Orbitals are Kohn–Sham ones at the supercell's one k-point, which misses the band edges, and count from that functional's own valence-band top with no correction for the cell's charge, so they aren't transition levels. The nearest atoms needn't all be bonded.", "host_band_edges_on_r²SCAN+rVV10's_structure_with_the_mean_potentials_aligned": {"r²SCAN+rVV10": {"valence_band_top_eV": 0.0, "conduction_band_bottom_eV": 0.03}, "HSE06": {"valence_band_top_eV": -0.16, "conduction_band_bottom_eV": 0.11}}, "host_static_permittivity_in_r²SCAN_principal_values": [12.6, 22.2, 22.2], "r²SCAN+rVV10": {"moments_and_shares": "within VASP's atomic spheres", "nearest_atoms_of_the_replaced_atom_Å": {"O": [2.22, 2.22, 2.22, 2.22]}, "by_charge": {"+1": {"nearest_atoms_Å": {"O": [1.38, 1.38, 1.42], "Sn": [2.77]}, "guest_off_its_site_Å": 1.27, "largest_move_of_a_host_atom_Å": 0.65, "the_cell's_moment_μB": 0, "highest_filled_orbital": {"eV": -0.33, "percent_on_the_guest": 0}, "lowest_empty_orbital": {"eV": 0.92, "percent_on_the_guest": 0}}}}, "HSE06": {"moments_and_shares": "Hirshfeld's and Voronoi's, in our DFT code", "nearest_atoms_of_the_replaced_atom_Å": {"O": [2.21, 2.21, 2.21, 2.21]}, "by_charge": {"+1": {"nearest_atoms_Å": {"O": [1.37, 1.38, 1.41], "Sn": [2.75]}, "guest_off_its_site_Å": 1.28, "largest_move_of_a_host_atom_Å": 0.65, "the_cell's_moment_μB": 0, "highest_filled_orbital": {"eV": -0.36, "percent_on_the_guest": 0}, "lowest_empty_orbital": {"eV": 1.33, "percent_on_the_guest": 1}}}}, "DD-RSH-CAM": {"moments_and_shares": "Hirshfeld's and Voronoi's, in our DFT code", "nearest_atoms_of_the_replaced_atom_Å": {"O": [2.2, 2.2, 2.2, 2.2]}, "by_charge": {"+1": {"nearest_atoms_Å": {"O": [1.36, 1.36, 1.4], "Sn": [2.74]}, "guest_off_its_site_Å": 1.28, "largest_move_of_a_host_atom_Å": 0.67, "the_cell's_moment_μB": 0, "highest_filled_orbital": {"eV": -0.36, "percent_on_the_guest": 0}, "lowest_empty_orbital": {"eV": 1.56, "percent_on_the_guest": 1}}}}}, "structure": {"host": {"relaxed_in": "r²SCAN+rVV10", "relaxed_by": "our DFT code", "origin_choice": 2, "cell": {"a": 3.795, "c": 4.767}, "sites": [["Sn", "2c", 0.25, 0.25, 0.2403], ["O", "2a", 0.75, 0.25, 0]], "starting_structure": "a measured one from the Crystallography Open Database"}, "defect_in_r²SCAN+rVV10": {"supercell_vectors_Å": [[7.589, -3.795, 4.767], [3.795, 7.589, -4.767], [-3.795, 7.589, 4.767]], "the_16_nearest_atoms_from_the_guest_by_charge_Å": {"+1": [["O", 1.27, 0.53, -0.07], ["O", -1.29, 0.5, -0.09], ["O", 0.02, -1.42, -0.11], ["Sn", -1.98, -1.47, -1.26], ["Sn", 2.0, -1.47, -1.24], ["O", -0.02, 2.87, -0.27], ["Sn", 1.83, 2.43, -1.13], ["Sn", -1.86, 2.44, -1.09], ["Sn", 0.04, -3.35, 1.13], ["Sn", -0.04, 0.55, -3.61], ["O", -1.84, -3.3, -0.07], ["O", 1.94, -3.33, -0.07], ["O", 3.71, -1.25, 0.03], ["O", -3.71, -1.3, -0.01], ["Sn", 3.9, 0.5, 1.32], ["Sn", -3.93, 0.43, 1.3]]}}}, "notes": {"on all the methods": ["Charges from +1 to −1 were calculated, in a supercell of 48 atoms whose images lie 9.7 Å apart. There, at one mean-value k-point, away from Γ, VASP relaxed 20 defect structures with PBEsol, and then, with r²SCAN+rVV10, the best at each charge that the defect held. A relaxation stops, often at its first step in the second functional, once it is predicted to gain under 4 meV more in the first or 8 meV in the second (16 after its first step), and that gain is counted. One that runs out of steps may have up to 50 meV left. The size correction (after Kumagai and Oba) uses a static permittivity of 13 to 22 by axis. That permittivity may not be converged. Of the structures in PBEsol, 12 began from random distortions, at a charge of +1, and one of these came to no usable end. Where PBEsol left other forms near the best there, the lowest few were relaxed in r²SCAN+rVV10 too. That stage found no clearly lower state that is counted.", "With so narrow a gap in r²SCAN the bands are far from parabolic, so the band mass is rough, and so is a shallow level's depth.", "Only the nearest neighbours are listed, so longer bonds may be left out.", "Every value leaves out spin–orbit coupling.", "The host was relaxed with its symmetry kept. On a coarser k-mesh that both codes took, VASP's gap with the supercell's PAW files differs from our DFT code's in HSE06 by +0.017 eV (+6.2%), and in DD-RSH-CAM by +0.030 eV (+8.4%).", "DD-RSH-CAM's share of exact exchange comes from the electronic permittivity in r²SCAN, and wasn't made self-consistent. Fitted to the screening in the random-phase approximation on r²SCAN's bands, its inverse range is 1.30 Å⁻¹.", "The search can still miss a lower structure. In 91 settled defects of a random sample, twelve further random starting structures at each charge that they held lowered the least energy at some Fermi level by over 0.1 eV in 11, in r²SCAN's first supercell. The median of those falls was 0.4 eV (17% of the gap), and the largest 1.9 eV. Counting unstable charges too, 27 of 424 states fell by over 0.1 eV. This record's values include no such further random structures.", "To scale any error here, 0.1 eV is 37% of this crystal's gap in HSE06. The tests and other runs of ours that the methods' notes cite mostly used earlier builds of the programs."], "on r²SCAN+rVV10": ["Aligned by the mean electrostatic potential, HSE06's valence-band top lies 0.16 eV below r²SCAN+rVV10's, and its conduction-band bottom 0.08 eV above r²SCAN+rVV10's, whose gap is 0.03 eV with the supercell's settings. Since its bands meet or nearly do, r²SCAN+rVV10's edges needn't be the same states as HSE06's, so whatever rests on them is rough. Unless it is said below, a deep level stays put while those edges move, so its depth changes by that edge's shift.", "With r²SCAN+rVV10, VASP also relaxed the states that are stable or nearly so in a larger supercell, of 100 atoms whose images lie 12.3 Å apart, and corrected them likewise. That changed their energies by +0.12 eV at +1. In that cell they and the perfect crystal were last relaxed with four k-points in place of one, which by itself changed their energies by up to 0.03 eV. The results include those changes, while the structures are the first cell's. Any other charge takes the change of the nearest one that was repeated. Counting from the valence-band top, the first cell alone gave (+1/0) shallow, about 0.011 eV from the conduction-band bottom by a hydrogen-like model. A still larger cell might move the formation energy by up to as much again, either way.", "The level (+1/0) is shallow: no deeper state of its electron was found by a search that began in PBEsol, and a hydrogen-like model with a calculated band mass of 0.28 free-electron masses binds it by roughly 0.011 eV.", "At a charge of +1, it has 3 O at 1.38 to 1.42 Å, where Sn had 4 O at 2.22 Å (of which 1 O is now 2.88 Å away), and lies 1.3 Å off the site.", "These energies put the crystal 40 meV per atom above its competing phases of other formulas, so it is taken as level with them, which narrows the chemical potentials' range or fixes them.", "With the Fermi level at the valence-band top, the formation energy is 3.77 eV at a charge of −1. By these runs that charge is never stable, and in a larger cell the defect may not keep it.", "O₂ is taken as no richer than at 1000 K and 1 bar, and all else is at 0 K.", "The chemical potentials rest on energies at 0 K in r²SCAN+rVV10, by our DFT code, of the elements, the host and any competing phases, each relaxed within its symmetry and searched for lower magnetic states in small cells. Those phases were picked from lists of known and predicted crystals by earlier calculations and learned potentials' estimates, so one may have been missed. Unmeasured cells that seem to be only the host with a little of the guest weren't counted."], "on HSE06": ["Our DFT code then relaxed the perfect cell and three of the defect's structures in HSE06, on the same lattice but without dispersion forces. The perfect cell's atoms moved by up to 0.02 Å, which gained 0.05 eV, and the defect's structures were given the same moves beforehand. The valence-band top and the gap of 0.33 eV are HSE06's by our DFT code for the crystal's own cell, whose atoms were relaxed likewise, but on a k-mesh and with its symmetry kept. That widened the gap by 0.06 eV.", "At each structure's end our DFT code searched for a lower electronic state, with the net spin free. The atoms were held in that search, so it can miss a state that is lower only once they have moved. For the states that count it found none more than 0.03 eV lower.", "With r²SCAN+rVV10, VASP also relaxed the states that are stable or nearly so in a larger supercell, of 100 atoms whose images lie 12.3 Å apart, and corrected them likewise. That changed their energies by +0.12 eV at +1. In that cell they and the perfect crystal were last relaxed with four k-points in place of one, which by itself changed their energies by up to 0.03 eV. HSE06 wasn't run in that cell, and its energies at those charges are given the same changes. Any other charge takes the change of the nearest one that was repeated.", "As the Fermi level rises through the gap, the defect's charge goes from +1 to 0. (+1/0) is shallow: no deeper state of its electron was found, and a hydrogen-like model with a calculated band mass of 0.28 free-electron masses binds it by roughly 0.011 eV. No negative state was found to be stable in the gap.", "Counting from the valence-band top, the study from r²SCAN+rVV10's energies, in HSE06's gap of 0.27 eV on r²SCAN's structure, has (+1/0) shallow, about 0.011 eV from the conduction-band bottom by a hydrogen-like model.", "At a charge of +1, it has 3 O at 1.37 to 1.41 Å, where Sn had 4 O at 2.21 Å (of which 1 O is now 2.90 Å away), and lies 1.3 Å off the site.", "In HSE06 some of the charge is in a band at a charge of 0, so that state is left out.", "The defect's own relaxation in HSE06 gained 0.02 eV at +1 and 0.02 eV at −1.", "These further numbers aren't settled. A state at a charge of 0 isn't counted, since some of the charge is in a band. If it is counted, then by HSE06's own states, at +1, 0 and −1, (+1/0) lies 0.71 eV inside the conduction band. The energy of so spread an electron depends on the cell. At its one k-point, the perfect crystal's lowest empty level lies 1.14 eV above the conduction-band bottom, and the electron gains up to 0.16 eV by exchange with itself.", "A shallow level's depth isn't the hybrid's own, since the model takes the mass and permittivity that the study in r²SCAN used."], "on DD-RSH-CAM": ["Our DFT code then relaxed the perfect cell and three of the defect's structures in DD-RSH-CAM, on the same lattice but without dispersion forces. The perfect cell's atoms moved by up to 0.03 Å, which gained 0.26 eV, and the defect's structures were given the same moves beforehand. The valence-band top and the gap of 0.56 eV are DD-RSH-CAM's by our DFT code for the crystal's own cell, whose atoms were relaxed likewise, but on a k-mesh and with its symmetry kept. That widened the gap by 0.20 eV. DD-RSH-CAM's share of exact exchange falls from 100% at short range to 13% at long range, which is the inverse of the crystal's electronic permittivity, and is half way between at 0.4 Å.", "At each structure's end our DFT code searched for a lower electronic state, with the net spin free. The atoms were held in that search, so it can miss a state that is lower only once they have moved. For the states that count it found none more than 0.03 eV lower.", "With r²SCAN+rVV10, VASP also relaxed the states that are stable or nearly so in a larger supercell, of 100 atoms whose images lie 12.3 Å apart, and corrected them likewise. That changed their energies by +0.12 eV at +1. In that cell they and the perfect crystal were last relaxed with four k-points in place of one, which by itself changed their energies by up to 0.03 eV. DD-RSH-CAM wasn't run in that cell, and its energies at those charges are given the same changes. Any other charge takes the change of the nearest one that was repeated.", "As the Fermi level rises through the gap, the defect's charge goes from +1 to 0. (+1/0) is shallow: no deeper state of its electron was found, and a hydrogen-like model with a calculated band mass of 0.28 free-electron masses binds it by roughly 0.011 eV. No negative state was found to be stable in the gap.", "Counting from the valence-band top, the study from r²SCAN+rVV10's energies, in HSE06's gap of 0.3 eV, has (+1/0) shallow, about 0.011 eV from the conduction-band bottom by a hydrogen-like model.", "At a charge of +1, it has 3 O at 1.36 to 1.40 Å, where Sn had 4 O at 2.20 Å (of which 1 O is now 2.90 Å away), and lies 1.3 Å off the site.", "In DD-RSH-CAM some of the charge is in a band at a charge of 0, so that state is left out.", "The defect's own relaxation in DD-RSH-CAM gained 0.06 eV at +1 and 0.05 eV at −1.", "These further numbers aren't settled. A state at a charge of 0 isn't counted, since some of the charge is in a band. If it is counted, then by DD-RSH-CAM's own states, at +1, 0 and −1, (+1/0) lies 0.59 eV inside the conduction band. The energy of so spread an electron depends on the cell. At its one k-point, the perfect crystal's lowest empty level lies 1.17 eV above the conduction-band bottom, and the electron gains up to 0.26 eV by exchange with itself.", "A shallow level's depth isn't the hybrid's own, since the model takes the mass and permittivity that the study in r²SCAN used. In our tests on oxides of Zn, Cd or main-group metals, DD-RSH-CAM's gap was usually wider than the measured one, in nine of them by 0.7 eV on average. So this gap may be too wide, and levels may lie nearer one edge or both than is given."]}, "run_times": ["HSE06 single point, with a search for lower states, in our DFT code (48 atoms): 269 s on 8 vCPUs (Intel Xeon).", "HSE06 relaxation, with a search for lower states, in our DFT code, 4 runs (48 atoms): 254 to 602 s each on 8 vCPUs (AMD EPYC, Intel Xeon).", "HSE06 band edges of the host in our DFT code (4 atoms): 5 s on 16 vCPUs (AMD EPYC).", "HSE06 relaxation of the host's own cell in our DFT code (4 atoms): 30 s on 8 vCPUs (Intel Xeon).", "HSE06 band edges of the host in our DFT code (4 atoms): 15 s on 8 vCPUs (AMD EPYC).", "DD-RSH-CAM single point, with a search for lower states, in our DFT code (48 atoms): 415 s on 8 vCPUs (Intel Xeon).", "DD-RSH-CAM relaxation, with a search for lower states, in our DFT code, 4 runs (48 atoms): 260 to 1,181 s each on 8 vCPUs (AMD EPYC, Intel Xeon).", "DD-RSH-CAM band edges of the host in our DFT code (4 atoms): 12 s on 16 vCPUs (AMD EPYC).", "DD-RSH-CAM relaxation of the host's own cell in our DFT code (4 atoms): 20 s on 8 vCPUs (AMD EPYC).", "DD-RSH-CAM band edges of the host in our DFT code (4 atoms): 45 s on 8 vCPUs (Intel Xeon).", "HSE06 single point of a reference in our DFT code, 2 runs (2 to 12 atoms): 20 to 22 s each on 8 vCPUs (AMD EPYC).", "r²SCAN+rVV10 single point, with a search for lower states, in our DFT code, 2 runs (48 atoms): 31 to 44 s each on 8 vCPUs (AMD EPYC, Intel Xeon).", "r²SCAN+rVV10 single point of a reference in our DFT code, 2 runs (2 to 12 atoms): 4 s each on 8 vCPUs (AMD EPYC, Intel Xeon)."]}